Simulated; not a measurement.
{"formula": "Ba2IrPtSn4", "space_group": "Amm2", "property": "orbital make-up of the electronic states", "method": {"name": "r²SCAN, with Löwdin's projections of the states", "program": "our DFT code", "known_error": "In our tests on 61 crystals, our DFT code and VASP agreed within 0.05 eV on a centre and 1 point on a share nine times in ten, but another choice of orbitals often changes a share by 10 to 60% of itself, and typically moves a centre by 0.1 eV, or by 0.3 for an early metal's d and 0.7 for a metal's p."}, "notes": ["Our DFT code projects the states on free atoms' orbitals, made orthogonal by Löwdin's method, and our own script averages over energy, so counts and shares are approximate.", "A shell's centre is the mean energy of the middle 80% of its filled states, over all its element's atoms, and its marks are the means around their 10% and 90% points. Its count includes its share of the bonds, so a formally empty shell has one too.", "Energies are from the Fermi level, and states are counted down to −12 eV, or −17 for Ba 5p, Sn 5s and Sn 5p. A shell may have gaps between its marks, so its centre is a mean and needn't be a level. Weight in a distant band can pull a mark far out, and the centre too.", "Densities of states are of both spins, and are converged to about 5%, except beside narrow peaks and in dips. Those at the Fermi level are averaged over about 0.1 eV, so beside a steep edge they take in its tail.", "The rest of the states lies in shells that aren't named, such as most elements' outer s, or in no orbital, as between the atoms. Most metals' empty p shells aren't projected on, so their neighbours' counts and shares take in part of that weight.", "The empty d shell of Ba is projected on for the shares, and not for the counts.", "The d shell of Ba is wide enough to take in part of the neighbours' states, so its weight at the Fermi level can be too high."], "structure": {"cell": {"a": 7.719, "b": 4.411, "c": 12.752}, "sites": [["Ba", "2a", 0, 0, 0], ["Ba", "2b", 0.5, 0, 0.1076], ["Ir", "2a", 0, 0, 0.2697], ["Pt", "2b", 0.5, 0, 0.8361], ["Sn", "4c", 0.1958, 0, 0.7195], ["Sn", "4c", 0.298, 0, 0.3877]], "relaxed_in": "r²SCAN", "starting_structure": "a calculated one from the Open Quantum Materials Database"}, "values": {"filled_shells": {"Ba 5p": {"electrons_per_atom": 6.0, "centre_eV": -13.95, "lower_mark_eV": -14.2, "upper_mark_eV": -13.5}, "Ir 5d": {"electrons_per_atom": 8.3, "centre_eV": -2.42, "lower_mark_eV": -4.4, "upper_mark_eV": -0.9}, "Pt 5d": {"electrons_per_atom": 9.1, "centre_eV": -3.47, "lower_mark_eV": -5.0, "upper_mark_eV": -2.0}, "Sn 5s": {"electrons_per_atom": 1.6, "centre_eV": -7.34, "lower_mark_eV": -9.8, "upper_mark_eV": -2.4}, "Sn 5p": {"electrons_per_atom": 2.9, "centre_eV": -2.92, "lower_mark_eV": -7.1, "upper_mark_eV": -0.6}}, "states_at_the_fermi_level_per_eV_per_atom": 0.41, "mean_states_per_eV_per_atom_in_ranges_from_the_fermi_level": {"−1.5 to 0 eV": 0.56, "−0.3 to 0 eV": 0.42, "0 to 0.3 eV": 0.4, "0 to 1.5 eV": 0.35}, "shares_at_the_fermi_level_percent": {"Sn 5p": 44, "Ba 5d": 22, "Ir 5d": 15, "Pt 5d": 7, "Sn 5s": 5, "the rest": 7}, "states_at_the_fermi_level_per_eV_per_atom_of_its_element": {"Ba 5d": 0.35, "Ir 5d": 0.5, "Pt 5d": 0.21, "Sn 5s": 0.044, "Sn 5p": 0.35}}, "ground_state": {"method": "r²SCAN", "program": "our DFT code", "energy_above_hull_meV_per_atom": 7, "magnetic_order": "none"}, "notes_on_the_results": {"notes": ["Within 1.5 eV of the Fermi level the density of states, per eV and atom and averaged over about 0.1 eV, is highest (0.69) at −0.75 eV. Within 1.5 eV of the Fermi level it is lowest (0.24) at +1.20 eV.", "These states are calculated without spin–orbit coupling, which would split Ba 5p, Ir 5d, Pt 5d and Sn 5p."]}, "run_times": {"this_property": ["Our DFT code, r²SCAN single point with density of states, 2 runs (8 atoms, 405 k-points, 2,304-point k-mesh for the density of states): 62 to 65 s each on 16 vCPUs (AMD EPYC).", "Of these, the runs added for the analysis of the shells (methods run: r²SCAN) used 17 vCPU-minutes.", "Of these, the runs added for the analysis of the Fermi level (methods run: r²SCAN) used 17 vCPU-minutes.", "A calculation may also rest on runs that weren't added for it."]}}